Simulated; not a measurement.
{"material": "amorphous Zn₀.₉Y₀.₁O₁.₀₅ on InAlAs₂", "family": "amorphous insulators on silicon, germanium and other cubic channels", "design": {"channel": "InAlAs2", "host": "Zn", "guest": "Y", "share": 0.1, "nitrogen": 0}, "what": "one cell of amorphous Zn₀.₉Y₀.₁O₁.₀₅", "formula": "Y6Zn58O67", "method": "Quenched from the melt with the learned potential PET-MAD, which also gave the vibrations, and relaxed with its cell in r²SCAN (our DFT code). The gap with vibrations is from one snapshot, so its difference from the gap at rest is noisy. A gap is at Γ. It passes over one filled level for every 20 anions, and up to as many empty ones that are spread over fewer than ten atoms. The optical permittivity is from r²SCAN in VASP.", "check_against_measurements": {"summary": "This method failed its check, against internal photoemission from one group on 12 channels and photoemission from seven groups on silicon. Between channels, a change in the insulator's conduction edge over the channel's valence edge was 0.68 eV off (root mean square), where 0.5 was allowed and predicting no change gives 0.70. A change of insulator was 0.69 eV off for electrons, against 0.64, and 0.87 for holes, against 0.92. Without silica, both were about twice as far off as predicting no change. Against internal photoemission, the conduction edges of insulators other than silica lay 0.5 eV too low on silicon, on average, and 0.5 eV too high on germanium. Barriers for holes were 0.7 eV too high on average, and Al₂O₃'s and HfO₂'s on silicon 0.9 to 2.3 eV too high. Nine of the alloy channels weren't compared, SiGe among them. The channel's gap, which the barrier for electrons subtracts, is unchecked, as are the density, the permittivity and the bonds.", "properties": {}}, "caveats": ["By our own rule, a cell is partly crystallised if its cations' strongest Bragg peak is over half a perfect crystal's. Glassy ones have 0.15 to 0.4 of it, and some lie between.", "The hybrid's gaps of these glasses can miss those of real films by about 2 eV either way. Silica's is 9.9 eV against a measured 8.9 (Afanas'ev and Stesmans, 2000)."], "quench_ps": 15.6, "partly_crystallised": false, "density_g_cm3": 5.44, "optical_permittivity_zz": 4.232, "gap_ev": {"r2scan": 1.632, "hse06": 2.819, "dielectric_dependent_pbe0": 3.41, "dielectric_dependent_pbe0_with_vibrations": 3.331}, "cations": {"Y": {"anions_around": 6.5, "median_bond_angstrom": 2.309}, "Zn": {"anions_around": 3.966, "median_bond_angstrom": 1.978}}, "largest_force_left_ev_angstrom": 0.031, "structure_from_learned_potential": {"lattice_angstrom": [[11.816, 0.0, 0.0], [0.0, 11.816, 0.0], [0.0, 0.0, 11.816]], "sites_fractional": [["Zn", 0.8103, 0.1385, 0.603], ["Zn", 0.9096, 0.667, 0.5378], ["Zn", 0.6276, 0.3892, 0.0835], ["Zn", 0.0324, 0.911, 0.6133], ["O", 0.6734, 0.9958, 0.1], ["O", 0.5929, 0.1086, 0.3221], ["Y", 0.2008, 0.2647, 0.993], ["O", 0.2246, 0.3589, 0.4632], ["O", 0.2095, 0.4553, 0.9898], ["O", 0.1649, 0.105, 0.0879], ["Zn", 0.5676, 0.3774, 0.4149], ["Zn", 0.0737, 0.3102, 0.4177], ["Zn", 0.2798, 0.9333, 0.6929], ["O", 0.4222, 0.5683, 0.8378], ["Zn", 0.0318, 0.2824, 0.7123], ["O", 0.3146, 0.0806, 0.3436], ["Zn", 0.2945, 0.1979, 0.7468], ["Zn", 0.2186, 0.6567, 0.2838], ["O", 0.063, 0.185, 0.3144], ["O", 0.5661, 0.4702, 0.5705], ["Zn", 0.6983, 0.9941, 0.8088], ["Zn", 0.0063, 0.5679, 0.3464], ["Zn", 0.53, 0.6394, 0.944], ["O", 0.1908, 0.6127, 0.7815], ["Zn", 0.9253, 0.8152, 0.1803], ["Zn", 0.5893, 0.9493, 0.3808], ["Zn", 0.3514, 0.3099, 0.5506], ["O", 0.1673, 0.8186, 0.6525], ["O", 0.5063, 0.88, 0.2534], ["O", 0.8281, 0.4073, 0.8675], ["Zn", 0.2121, 0.1675, 0.2404], ["Zn", 0.1916, 0.7241, 0.5224], ["O", 0.4894, 0.2568, 0.4981], ["O", 0.4693, 0.7859, 0.9903], ["Zn", 0.0058, 0.0641, 0.1232], ["O", 0.4299, 0.0502, 0.0724], ["O", 0.1376, 0.2071, 0.8213], ["O", 0.8937, 0.8271, 0.5746], ["O", 0.3579, 0.2592, 0.8975], ["Zn", 0.5252, 0.8137, 0.5861], ["O", 0.8317, 0.0854, 0.4462], ["O", 0.9176, 0.1672, 0.7255], ["O", 0.8179, 0.5459, 0.6274], ["O", 0.5181, 0.7083, 0.4542], ["O", 0.6683, 0.7465, 0.6332], ["Zn", 0.1384, 0.8746, 0.2887], ["Zn", 0.226, 0.0472, 0.4815], ["Zn", 0.338, 0.7669, 0.0908], ["O", 0.2491, 0.7875, 0.3818], ["O", 0.7081, 0.0093, 0.6403], ["Zn", 0.3786, 0.9819, 0.2204], ["Zn", 0.6575, 0.5904, 0.6209], ["Zn", 0.675, 0.4683, 0.8611], ["O", 0.835, 0.5939, 0.4032], ["Y", 0.1598, 0.4821, 0.615], ["Y", 0.5253, 0.1744, 0.9048], ["Zn", 0.8076, 0.7862, 0.7137], ["O", 0.7169, 0.1431, 0.8826], ["O", 0.0101, 0.348, 0.5614], ["Zn", 0.7468, 0.1768, 0.3272], ["O", 0.5708, 0.3594, 0.8252], ["Zn", 0.7968, 0.2582, 0.7994], ["O", 0.9884, 0.8148, 0.0086], ["O", 0.9342, 0.688, 0.7881], ["O", 0.5379, 0.9854, 0.8591], ["Y", 0.839, 0.402, 0.5119], ["Zn", 0.9529, 0.282, 0.2168], ["O", 0.685, 0.6206, 0.8958], ["O", 0.4046, 0.8102, 0.6989], ["O", 0.7785, 0.8614, 0.8603], ["Zn", 0.4162, 0.7713, 0.3415], ["Zn", 0.3428, 0.6576, 0.7149], ["O", 0.7782, 0.7522, 0.1304], ["Zn", 0.5478, 0.0605, 0.6358], ["Zn", 0.6914, 0.6122, 0.1331], ["O", 0.3685, 0.6653, 0.2163], ["O", 0.7229, 0.8519, 0.3677], ["O", 0.9323, 0.0796, 0.9805], ["O", 0.7434, 0.2896, 0.6332], ["O", 0.158, 0.5103, 0.2825], ["Zn", 0.2568, 0.9876, 0.0185], ["Zn", 0.1385, 0.44, 0.1409], ["O", 0.9958, 0.9499, 0.2407], ["Zn", 0.4226, 0.8681, 0.8505], ["O", 0.3001, 0.3657, 0.6922], ["Zn", 0.4439, 0.5629, 0.4914], ["Zn", 0.9007, 0.4233, 0.0181], ["O", 0.4365, 0.4599, 0.3552], ["Zn", 0.456, 0.1211, 0.42], ["Zn", 0.2888, 0.4005, 0.3165], ["Zn", 0.078, 0.6816, 0.0823], ["O", 0.9819, 0.5724, 0.9995], ["Zn", 0.5467, 0.9306, 0.0203], ["O", 0.6077, 0.2382, 0.0695], ["O", 0.7747, 0.4619, 0.1187], ["Zn", 0.4846, 0.5525, 0.2275], ["Y", 0.8423, 0.7011, 0.9496], ["O", 0.6402, 0.5776, 0.2852], ["Zn", 0.7822, 0.4712, 0.2861], ["Zn", 0.5798, 0.3114, 0.6551], ["Zn", 0.0239, 0.0925, 0.8318], ["O", 0.2793, 0.0814, 0.6288], ["O", 0.7182, 0.3393, 0.3733], ["O", 0.2624, 0.9194, 0.8701], ["Zn", 0.4091, 0.4013, 0.8142], ["Zn", 0.912, 0.9334, 0.9172], ["Zn", 0.686, 0.6903, 0.3944], ["O", 0.4957, 0.9694, 0.5126], ["Zn", 0.9762, 0.0538, 0.3757], ["O", 0.0859, 0.9726, 0.4681], ["O", 0.2564, 0.313, 0.1818], ["O", 0.0171, 0.938, 0.7809], ["O", 0.2133, 0.7079, 0.9978], ["O", 0.5487, 0.5315, 0.0745], ["Zn", 0.0921, 0.5129, 0.8896], ["O", 0.9436, 0.4037, 0.3338], ["O", 0.3048, 0.6, 0.5655], ["O", 0.0477, 0.7116, 0.2417], ["Y", 0.1144, 0.782, 0.836], ["O", 0.0413, 0.4392, 0.7587], ["O", 0.8411, 0.1673, 0.1902], ["Zn", 0.774, 0.1267, 0.0415], ["Zn", 0.6852, 0.8701, 0.2022], ["Zn", 0.9016, 0.5245, 0.7637], ["O", 0.0635, 0.6121, 0.5051], ["O", 0.4912, 0.1804, 0.7172], ["Zn", 0.291, 0.5825, 0.9309], ["Zn", 0.7841, 0.9279, 0.5052], ["O", 0.2533, 0.8928, 0.1602], ["O", 0.0247, 0.3353, 0.0783], ["Zn", 0.561, 0.1153, 0.164]]}, "structure_after_r2scan": {"lattice_angstrom": [[11.748, 0.028, 0.079], [0.028, 11.931, -0.036], [0.079, -0.036, 11.754]], "sites_fractional": [["Zn", 0.8106, 0.1364, 0.6049], ["Zn", 0.9092, 0.6652, 0.5399], ["Zn", 0.6339, 0.3917, 0.0848], ["Zn", 0.0323, 0.9069, 0.6092], ["O", 0.6804, 0.9956, 0.0985], ["O", 0.5972, 0.1065, 0.3253], ["Y", 0.1988, 0.2629, 0.9929], ["O", 0.2253, 0.3622, 0.4631], ["O", 0.2106, 0.4537, 0.9894], ["O", 0.1596, 0.1052, 0.0892], ["Zn", 0.5706, 0.3789, 0.4143], ["Zn", 0.076, 0.3093, 0.419], ["Zn", 0.2752, 0.9298, 0.6936], ["O", 0.423, 0.5683, 0.8405], ["Zn", 0.0354, 0.2813, 0.713], ["O", 0.3182, 0.083, 0.3422], ["Zn", 0.2998, 0.1974, 0.7444], ["Zn", 0.2168, 0.6599, 0.2784], ["O", 0.0627, 0.185, 0.3161], ["O", 0.5666, 0.4715, 0.5693], ["Zn", 0.6993, 0.9949, 0.8081], ["Zn", 0.0079, 0.5678, 0.3469], ["Zn", 0.5335, 0.6426, 0.9427], ["O", 0.1898, 0.6117, 0.7824], ["Zn", 0.9259, 0.8154, 0.1799], ["Zn", 0.5852, 0.948, 0.3833], ["Zn", 0.3533, 0.3189, 0.5492], ["O", 0.1654, 0.8153, 0.6513], ["O", 0.5064, 0.8822, 0.2516], ["O", 0.8254, 0.406, 0.8693], ["Zn", 0.2131, 0.1671, 0.2403], ["Zn", 0.1948, 0.7201, 0.5217], ["O", 0.4913, 0.2597, 0.4989], ["O", 0.4735, 0.7892, 0.99], ["Zn", 0.9962, 0.0698, 0.1278], ["O", 0.4422, 0.0591, 0.0744], ["O", 0.1392, 0.2046, 0.8207], ["O", 0.8929, 0.826, 0.5717], ["O", 0.3582, 0.2619, 0.9008], ["Zn", 0.5224, 0.8128, 0.5863], ["O", 0.8334, 0.0835, 0.4474], ["O", 0.9188, 0.1679, 0.7248], ["O", 0.8173, 0.5443, 0.6289], ["O", 0.515, 0.7108, 0.4527], ["O", 0.6677, 0.7455, 0.6287], ["Zn", 0.137, 0.8781, 0.2955], ["Zn", 0.2311, 0.0436, 0.4807], ["Zn", 0.3394, 0.7701, 0.0897], ["O", 0.2489, 0.7861, 0.3806], ["O", 0.7061, 0.0087, 0.639], ["Zn", 0.3806, 0.986, 0.2122], ["Zn", 0.6568, 0.5895, 0.6253], ["Zn", 0.6712, 0.4671, 0.8577], ["O", 0.835, 0.5947, 0.4042], ["Y", 0.159, 0.4826, 0.6155], ["Y", 0.523, 0.1751, 0.9095], ["Zn", 0.805, 0.7861, 0.712], ["O", 0.7151, 0.1432, 0.8802], ["O", 0.0103, 0.347, 0.5631], ["Zn", 0.7502, 0.1759, 0.3304], ["O", 0.5688, 0.3574, 0.8225], ["Zn", 0.7963, 0.259, 0.7992], ["O", 0.9871, 0.8135, 0.0057], ["O", 0.9314, 0.6885, 0.7854], ["O", 0.5361, 0.9872, 0.8569], ["Y", 0.8391, 0.4, 0.5151], ["Zn", 0.953, 0.2853, 0.2195], ["O", 0.6858, 0.6198, 0.8833], ["O", 0.4023, 0.8085, 0.7018], ["O", 0.7756, 0.8609, 0.8601], ["Zn", 0.4162, 0.7727, 0.3378], ["Zn", 0.3436, 0.6555, 0.7171], ["O", 0.7774, 0.7517, 0.1305], ["Zn", 0.5434, 0.0556, 0.6419], ["Zn", 0.694, 0.6132, 0.1395], ["O", 0.37, 0.6662, 0.2126], ["O", 0.7205, 0.8522, 0.3676], ["O", 0.9328, 0.078, 0.9783], ["O", 0.7422, 0.2869, 0.6326], ["O", 0.1616, 0.5128, 0.2806], ["Zn", 0.2291, 0.9774, 0.0181], ["Zn", 0.1406, 0.4392, 0.1415], ["O", 0.9941, 0.9493, 0.2398], ["Zn", 0.4206, 0.871, 0.8526], ["O", 0.2988, 0.3659, 0.6939], ["Zn", 0.4465, 0.5643, 0.4889], ["Zn", 0.9021, 0.4251, 0.017], ["O", 0.4383, 0.4587, 0.3533], ["Zn", 0.4578, 0.1249, 0.4213], ["Zn", 0.2901, 0.4012, 0.3149], ["Zn", 0.0735, 0.6787, 0.0806], ["O", 0.9784, 0.5741, 0.9942], ["Zn", 0.5514, 0.934, 0.0187], ["O", 0.6146, 0.2416, 0.0703], ["O", 0.7783, 0.4652, 0.1228], ["Zn", 0.4853, 0.5532, 0.2265], ["Y", 0.8376, 0.7025, 0.9483], ["O", 0.6394, 0.5768, 0.29], ["Zn", 0.7848, 0.4726, 0.2901], ["Zn", 0.5773, 0.3072, 0.6544], ["Zn", 0.0258, 0.0899, 0.8269], ["O", 0.2728, 0.076, 0.6314], ["O", 0.722, 0.338, 0.3736], ["O", 0.2564, 0.9145, 0.8719], ["Zn", 0.4066, 0.4021, 0.8172], ["Zn", 0.9098, 0.9329, 0.9168], ["Zn", 0.6859, 0.6912, 0.3979], ["O", 0.4901, 0.9701, 0.5152], ["Zn", 0.9786, 0.0534, 0.3757], ["O", 0.0907, 0.9682, 0.4619], ["O", 0.2558, 0.3115, 0.1817], ["O", 0.0155, 0.9363, 0.7784], ["O", 0.2127, 0.7085, 0.0003], ["O", 0.555, 0.534, 0.0731], ["Zn", 0.0948, 0.5101, 0.8887], ["O", 0.9467, 0.4051, 0.336], ["O", 0.3063, 0.5983, 0.5668], ["O", 0.0457, 0.7097, 0.2411], ["Y", 0.1096, 0.7778, 0.8343], ["O", 0.0398, 0.438, 0.7593], ["O", 0.8462, 0.1668, 0.1892], ["Zn", 0.7757, 0.1297, 0.0378], ["Zn", 0.6869, 0.8736, 0.2026], ["Zn", 0.9004, 0.5243, 0.7658], ["O", 0.0644, 0.6108, 0.5058], ["O", 0.4839, 0.1783, 0.7192], ["Zn", 0.2915, 0.5833, 0.9358], ["Zn", 0.7837, 0.9271, 0.5035], ["O", 0.2528, 0.8953, 0.1613], ["O", 0.0247, 0.3375, 0.079], ["Zn", 0.5701, 0.1187, 0.1662]]}, "run_times": ["r²SCAN and HSE06 on the channel's crystal in our DFT code (8 atoms): 322 s on 16 vCPUs (Intel Xeon).", "melt, quench and vibrations of the glass with PET-MAD, 6 runs (131 atoms): 2,338 to 2,551 s each on 4 vCPUs (AMD EPYC).", "r²SCAN relaxation of the glass in our DFT code, 6 runs (131 atoms): 335 to 768 s each on 16 vCPUs (Intel Xeon).", "levels of the glass in our DFT code, once with HSE06 and twice with dielectric-dependent PBE0, 6 runs (131 atoms): 613 to 1,417 s each on 16 vCPUs (AMD EPYC, Intel Xeon).", "melt and quench of the insulator on the channel with PET-MAD, 10 runs (295 atoms): 610 to 1,778 s each on 16 vCPUs (AMD EPYC, Intel Xeon).", "r²SCAN relaxation of the stack in our DFT code, 10 runs (295 atoms): 332 to 806 s each on 16 vCPUs (AMD EPYC, Intel Xeon)."]}